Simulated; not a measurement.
{"formula": "LaGaO3", "space_group": "Pnma", "property": "pair of antisites", "of": {"defect": "Ga and La on each other's sites", "charge": 0}, "method": {"name": "r²SCAN supercell, relaxed in a fixed cell", "program": "dft", "known_error": "It wasn't checked against measurement; in seven tests a larger cell changed it by up to 0.34 eV, and may change it by more where the two atoms aren't neighbours or leave their sites."}, "notes": ["Two nearby atoms of unlike elements, from among Ga and La, were exchanged in a supercell of 80 atoms that repeats every 11.0 Å, and all atoms were relaxed in the fixed cell.", "Only the neutral defect was calculated, though in a crystal with a gap a charged one may cost less.", "The remaining notes are on the crystal's structure and ground state.", "The gap in r²SCAN is typically 20 to 30% too narrow, by our tests."], "values": {"energy_to_exchange_two_nearby_atoms_eV": 5.13}, "structure": {"cell": {"a": 5.501, "b": 7.782, "c": 5.523}, "sites": [["La", "4c", 0.0203, 0.25, 0.4947], ["Ga", "4a", 0, 0, 0], ["O", "4c", -0.0086, 0.25, 0.9307], ["O", "8d", 0.2262, 0.5371, 0.7267]], "relaxed_in": "r²SCAN", "starting_structure": "a measured one from the Crystallography Open Database"}, "ground_state": {"method": "r²SCAN", "program": "dft", "energy_above_hull_meV_per_atom": 0, "magnetic_order": "none"}, "notes_on_the_results": {"notes": ["The cheapest pair is Ga–La (3.28 Å), whose exchange takes 5.13 eV.", "The mean distance to the atoms that were nearest to each site goes from 1.98 to 2.32 Å with La on Ga's site (6 O, which end at 2.19 to 2.45 Å) and from 2.54 to 2.82 Å with Ga on La's site (6 O, which end at 1.88 to 4.01 Å). The distances that shorten by 0.4 Å or more, to under 3.6 Å, are 1 La–O from 2.94 to 2.53 Å, 3 Ga–O from 2.45 to 1.89 Å, 1 Ga–La from 3.94 to 3.36 Å, 1 Ga–O from 2.94 to 1.93 Å, 2 Ga–Ga from 3.46 to 2.83 Å, 2 La–O from 4.18 to 3.37 Å and 7 more, which may include new bonds. Besides, 1 Ga and 1 O move by 0.7 to 0.9 Å.", "The crystal's gap in r²SCAN is 4.39 eV, and the swap leaves no level deep in it, and no free electrons or holes. Its filled levels lie up to about 0.2 eV above the valence band.", "A learned potential (PET-OMat) gave DFT its first guesses, and found no other low minimum by pushing the atoms around this pair, leaving aside any in which it goes back. Also relaxed: Ga–La (3.46 Å) from a pushed guess, 0.07 eV higher; Ga–La (3.40 Å) from a pushed guess, 0.08 eV higher; Ga–La (3.40 Å) from its first guess, 0.13 eV higher; Ga–La (3.36 Å) from its first guess, 0.31 eV higher; Ga–La (3.46 Å) from its first guess, 0.47 eV higher; Ga–La (3.36 Å) from a pushed guess, 0.70 eV higher."]}, "run_times": {"this_property": ["The learned potential PET-OMat, relaxations of a supercell with an antisite pair (80 atoms, 4 defect positions): 76 s on 16 vCPUs (AMD EPYC).", "r²SCAN relaxation in a fixed cell, 8 runs (80 atoms, 8 k-points): from 36 s (5 steps) to 1.9 min (7 steps) on 16 vCPUs, summing to 6.7 min.", "r²SCAN single point, 18 runs (80 atoms): from 39 s to 87 s (both of those: 8 k-points, spin-polarised) on 16 vCPUs (AMD EPYC), summing to 15 min.", "r²SCAN single point, 2 runs (20 atoms): 14 s (32 k-points) and 18 s (64 k-points) on 4 vCPUs (AMD EPYC).", "Together these used 6.2 vCPU-hours.", "Its runs, timed or not, include those on the perfect crystal."]}}